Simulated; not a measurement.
{"formula": "Y2Ni2Se", "space_group": "R-3m", "property": "relaxed structure and formation energy", "method": {"name": "r²SCAN", "program": "dft", "known_error": "On magnetic metals in our tests, it missed measured formation enthalpies by 0.08 eV per atom and volumes by 2% on average. Its competing phases and elements may have used any of our builds. Put on one zero, their energies agreed within 0.13 meV per atom in nine of ten, but about one magnetic run in fifty ended in another state."}, "notes": ["A learned potential took the relaxation's first steps, and DFT finished it. No distortion of lower symmetry was looked for, except any that an order of spins or orbitals brings, so the crystal may be unstable against one.", "The hull is built from a list of measured and predicted phases of these elements, in the same method. Most of those were relaxed by a learned potential and then loosely by DFT, which in a few left the potential's cell as it was.", "In our tests the cohesive energies of 22 transition metals missed by 0.4 eV per atom on average, and a compound carries its elements' errors in proportion.", "The states at the Fermi level are averaged over about 0.1 eV.", "The formation energy is relative to hcp Y (ferromagnetic in r²SCAN, unlike the real metal; the moments lower that metal by about 40 meV per Y atom), ferromagnetic fcc Ni and trigonal Se.", "Our list of phases has no other structure of this formula, so none was compared."], "caution": "Some of these results are doubtful; see the notes after them.", "structure": {"cell": {"a": 3.935, "c": 22.666}, "sites": [["Y", "6c", 0, 0, 0.4176], ["Ni", "6c", 0, 0, 0.1694], ["Se", "3a", 0, 0, 0]], "relaxed_in": "r²SCAN", "before_relaxation": {"source": "a calculated one from the Alexandria database", "space_group": "R-3m", "cell": {"a": 3.973, "c": 22.594}, "sites": [["Y", "6c", 0, 0, 0.4174], ["Ni", "6c", 0, 0, 0.1694], ["Se", "3a", 0, 0, 0]]}}, "values": {"formation_energy_eV_per_atom": -1.064, "energy_above_hull_meV_per_atom": 0, "cohesive_energy_eV_per_atom": 5.08, "band_gap_eV": 0.0, "states_at_fermi_level_per_eV_per_atom": 0.57, "unenhanced_sommerfeld_coefficient_mJ_per_K2_per_mol_of_atoms": 1.33, "density_g_per_cm3": 6.13, "volume_Å3_per_atom": 20.27, "magnetic_order": "antiferromagnetic", "kind_of_order_is_decided_in_this_method": false, "net_moment_μB_per_formula_unit": 0.0, "dimensions_of_bonding": 3, "is_polar": false, "nearest_neighbours_Å": {"Ni–Ni": 2.28, "Y–Ni": 2.9, "Y–Se": 2.97}, "neighbours": {"Y": "6 Ni (3 at 2.90 and 3 at 2.98 Å) and 3 Se at 2.97 Å", "Ni": "3 Ni at 2.28 Å and 6 Y (3 at 2.90 and 3 at 2.98 Å)", "Se": "6 Y at 2.97 Å [SeY₆ octahedron, angles 83 to 97°]"}, "shortest_distances_of_other_pairs_Å": {"Y–Y": 3.74}, "lowest_mixture_of_other_formulas": [{"formula": "Y6NiSe5", "space_group": "C2/m", "share_of_atoms": 0.48, "formation_energy_eV_per_atom": -1.799, "structure_is_from": "Alexandria"}, {"formula": "Y15Ni32", "space_group": "F-43m", "share_of_atoms": 0.434, "formation_energy_eV_per_atom": -0.371, "structure_is_from": "the Materials Project"}, {"formula": "YNi3", "space_group": "R-3m", "share_of_atoms": 0.086, "formation_energy_eV_per_atom": -0.349, "structure_is_from": "the Materials Project"}], "energy_above_that_mixture_meV_per_atom": -9}, "notes_on_the_results": {"notes": ["Through its 3 Se, Y shares edges with 3 Y, and corners with 9 Y (Y–Se–Y 83 to 180°). That count leaves out Ni.", "The relaxed crystal is itself among the listed phases, one from Alexandria.", "The magnetic order is undecided, since the lowest states are too close to rank with confidence. DFT often gives a metal weak moments that the real one lacks, so this one's may not be real."]}, "run_times": {"relaxation_and_ground_state": ["The learned potential PET-OMat, first guess at the structure, which DFT may not use (5 atoms): 8 s on 4 vCPUs (Intel Xeon).", "r²SCAN single point, 7 runs: from 8 s (5 atoms, 392 k-points, light settings) to 31 s (5 atoms, 1,350 k-points, spin-polarised) on 4 vCPUs (AMD EPYC), summing to 2.0 min.", "r²SCAN single point, 4 runs (spin-polarised): from 11 s (10 atoms, 196 k-points, light settings) to 43 s (20 atoms, 128 k-points, light settings) on 16 vCPUs (AMD EPYC), summing to 84 s.", "r²SCAN relaxation (5 atoms, 400 k-points, spin-polarised, 5 steps): 10 s on 16 vCPUs (AMD EPYC).", "r²SCAN single point, 2 runs (spin-polarised, light settings): 62 s (5 atoms, 392 k-points) and 70 s (10 atoms, 196 k-points) on 4 vCPUs (AMD EPYC).", "r²SCAN single point, 2 runs (10 atoms, 196 k-points, spin-polarised, light settings): 43 to 56 s each on 16 vCPUs (AMD EPYC).", "r²SCAN single point with band energies (10 atoms, 675 k-points, bands at 148 k-points, spin-polarised): 26 s on 16 vCPUs (AMD EPYC).", "Together these used 76 vCPU-minutes."]}}